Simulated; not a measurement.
{"material": "VPt on O-terminated diamond(111)", "family": "contacts to diamond", "design": {"semiconductor": "diamond", "face": "(111)", "contact": "VPt", "termination": "O"}, "name": "VPt on O-terminated diamond(111)", "semiconductor": "diamond", "semiconductor_face": "(111)", "contact": "VPt", "contact_structure": "relaxed from COD 1538690", "contact_space_group": "P4/mmm", "spin": "none, so any magnetic order is left out", "terminating_element": "O", "segregated_element": null, "method": "Periodic cells of alternating semiconductor and contact, each with two interfaces and its own orientation of the contact, which takes the strain. The learned potential PET-MAD chose each cell's endings and arrangement. Our DFT code then relaxed all but the semiconductor's middle in r²SCAN (PAW, 480 eV). A barrier joins r²SCAN's Fermi level to the bulk's HSE06 band edges through the electrostatic potential in that middle, with spin–orbit coupling in the valence edge. It and the interface energy are means of the cell's two interfaces. The interface energy is against the bulk semiconductor and the strained contact, whose strain energy is the learned potential's, at the chemical potentials given, which are in the middle of any range that is left free, and against the pure element for any added atoms. That with no reservoir has each cell at the potentials that favour it least, of those that the two crystals allow. A relaxation has settled once its forces are under 0.12 eV/Å and the next step promises under 0.03 eV, or once they are under 0.35 eV/Å and two steps have gained under 0.03 eV.", "check_against_measurements": {"summary": "This method failed its comparison with measurements on such contacts. Against published hole barriers of 38 contacts on bare or terminated diamond, it was 0.62 eV off (root mean square), and 0.31 eV too high on average. The difference between two contacts or terminations was 0.66 eV off, which ties with the 0.67 eV of predicting none. Compounds and interface energies are unchecked. That comparison came before terminated faces were made to keep their order, and a rerun of most of those cases was no better. The calculated gap is 5.30 eV, against a measured 5.47 (as quoted by Baumann and Nemanich, Journal of Applied Physics 83, 2072, 1998). So these values are this method's, and aren't known to be a real contact's.", "properties": {}}, "notes": ["with one cell, the barrier is that of the arrangement found, and another search could give a different one", "the interface energy includes the added atoms' binding, against their own gas or crystal, so it can be negative", "every interface is clean and at 0 K; the search lets the outer 3 to 4 Å of each crystal mix, which for a reactive metal can take up most or all of the contact, as that may be only 11 Å thick", "the search is short and can miss the lowest arrangement, and the barriers have no image lowering or band bending", "the k-mesh is shifted to leave out the zone's centre, so states at a band's very edge aren't sampled; a negative barrier means that the Fermi level lies in the band, and its size is rough", "VASP supplied the band edges' small steps from the k-mesh to the true extrema, and the spin–orbit shift", "each face has one terminating atom for each of its outer atoms, and the search favoured arrangements that keep that layer on it under the contact"], "electron_barrier_eV": 3.44, "hole_barrier_eV": 1.86, "hse06_band_gap_eV": 5.3, "interface_energy_J_per_m2": -4.02, "interface_energy_with_no_reservoir_J_per_m2": -3.57, "values_are": "means over the cells", "cells_without_a_result": 0, "barrier_standard_error_eV": 0.52, "barrier_standard_error_is": "from the 0.52 eV by which such a contact's cells usually scatter", "chemical_potentials_against_the_elements_eV": {"C": 0.0, "V": -0.62, "Pt": -0.62}, "cells": [{"contact_face": "(100)", "contact_strains_percent": [6.3, -1.0], "area_angstrom2": 54.9, "formula": "C180O20Pt25V30", "electron_barrier_eV": 3.44, "hole_barrier_eV": 1.86, "interface_energy_J_per_m2": -4.02, "k_mesh": [4, 4, 1], "largest_force_eV_per_angstrom": 0.106, "relaxation_settled": true, "thickest_mixed_layer_angstrom": 0.0, "contact_atoms": 55, "contact_atoms_over_3.6_angstrom_from_the_semiconductors": 45, "structure_from_the_learned_potential": {"lattice_angstrom": [[-1.259, 6.541, 0.0], [-7.553, -4.361, 0.0], [0.871, 1.54, 36.083]], "species": ["V", "V", "V", "V", "V", "Pt", "Pt", "Pt", "Pt", "Pt", "V", "V", "V", "V", "V", "O", "O", "O", "O", "O", "O", "O", "O", "O", "O", "C", "C", "C", "C", "C", "C", "C", "C", "C", "C", "C", "C", "C", "C", "C", "C", "C", "C", "C", "C", "C", "C", "C", "C", "C", "C", "C", "C", "C", "C", "C", "C", "C", "C", "C", "C", "C", "C", "C", "C", "C", "C", "C", "C", "C", "C", "C", "C", "C", "C", "C", "C", "C", "C", "C", "C", "C", "C", "C", "C", "C", "C", "C", "C", "C", "C", "C", "C", "C", "C", "C", "C", "C", "C", "C", "C", "C", "C", "C", "C", "C", "C", "C", "C", "C", "C", "C", "C", "C", "C", "C", "C", "C", "C", "C", "C", "C", "C", "C", "C", "C", "C", "C", "C", "C", "C", "C", "C", "C", "C", "C", "C", "C", "C", "C", "C", "C", "C", "C", "C", "C", "C", "C", "C", "C", "C", "C", "C", "C", "C", "C", "C", "C", "C", "C", "C", "C", "C", "C", "C", "C", "C", "C", "C", "C", "C", "C", "C", "C", "C", "C", "C", "C", "C", "C", "C", "C", "C", "C", "C", "C", "C", "C", "C", "C", "C", "C", "C", "C", "C", "C", "C", "C", "C", "C", "C", "C", "C", "C", "C", "O", "O", "O", "O", "O", "O", "O", "O", "O", "O", "V", "V", "V", "V", "V", "Pt", "Pt", "Pt", "Pt", "Pt", "V", "V", "V", "V", "V", "Pt", "Pt", "Pt", "Pt", "Pt", "V", "V", "V", "V", "V", "Pt", "Pt", "Pt", "Pt", "Pt", "V", "V", "V", "V", "V", "Pt", "Pt", "Pt", "Pt", "Pt"], "cartesian_positions_angstrom": [[-1.209, -0.457, -14.111], [-5.934, -1.839, -14.107], [-7.986, -0.071, -14.093], [-3.217, 1.297, -14.06], [-5.196, 3.017, -14.034], [-7.655, 2.346, -12.794], [-5.686, 0.476, -12.758], [-2.673, 3.778, -12.717], [-0.738, 1.983, -12.714], [-3.382, -0.9, -12.708], [-7.74, -0.108, -11.206], [-6.153, -2.064, -11.098], [-1.434, -0.785, -11.064], [-2.671, 1.483, -11.022], [-6.076, 2.145, -10.951], [-1.288, 0.727, -9.901], [-1.285, 5.095, -9.893], [-7.522, 2.914, -9.899], [-7.541, -1.477, -9.892], [-5.019, -1.433, -9.89], [-3.802, 0.712, -9.877], [-2.518, 2.868, -9.863], [-6.361, 0.705, -9.857], [-2.526, -1.467, -9.858], [-4.991, 2.94, -9.848], [-1.262, 5.088, -8.479], [-2.517, 2.89, -8.474], [-5.03, -1.445, -8.484], [-7.545, -1.45, -8.483], [-6.278, -3.631, -8.483], [-1.266, 0.725, -8.477], [-3.78, 0.728, -8.478], [-3.773, 5.088, -8.468], [-5.02, 2.911, -8.457], [-6.312, 0.726, -8.454], [-7.545, -2.906, -7.98], [-1.255, 3.628, -7.972], [-1.257, -0.727, -7.963], [-5.027, -2.901, -7.957], [-7.558, 1.458, -7.95], [-3.771, 3.633, -7.951], [-6.293, -0.725, -7.952], [-3.777, -0.723, -7.961], [-5.038, 1.453, -7.957], [-2.52, 1.447, -7.949], [-3.77, 3.632, -6.417], [-7.554, -2.911, -6.428], [-5.04, -2.906, -6.416], [-1.257, 3.631, -6.425], [-2.514, 5.815, -6.423], [-6.294, -0.73, -6.412], [-7.558, 1.452, -6.411], [-2.515, 1.449, -6.415], [-3.776, -0.726, -6.421], [-5.037, 1.45, -6.42], [-1.256, 2.178, -5.903], [-7.554, -0.005, -5.898], [-2.513, -0.003, -5.905], [-2.513, 4.362, -5.907], [-0.001, 0.0, -5.902], [-6.3, -2.183, -5.901], [-5.034, 4.36, -5.906], [-6.293, 2.178, -5.906], [-3.776, 2.176, -5.908], [-5.034, 0.0, -5.901], [-1.258, 2.178, -4.359], [-7.551, 0.001, -4.358], [-3.774, -2.185, -4.364], [-2.513, 4.361, -4.363], [-7.556, -4.358, -4.36], [-2.517, -0.003, -4.366], [-6.295, -2.178, -4.36], [-6.292, 2.181, -4.365], [-5.035, -0.005, -4.36], [-3.78, 2.177, -4.367], [-5.031, -1.459, -3.849], [-6.291, 0.728, -3.852], [-2.516, -1.455, -3.851], [-3.774, 0.724, -3.852], [-5.034, 2.905, -3.848], [-1.263, 0.725, -3.849], [-2.52, 2.904, -3.853], [-6.291, -3.634, -3.852], [-7.554, -1.453, -3.851], [-1.256, 5.089, -3.85], [-5.036, -1.454, -2.313], [-6.294, 0.727, -2.313], [-2.518, -1.454, -2.313], [-3.777, 0.727, -2.313], [-5.036, 2.907, -2.313], [-1.259, 0.727, -2.313], [-2.518, 2.907, -2.313], [-6.294, -3.634, -2.313], [-7.553, -1.454, -2.313], [-1.259, 5.088, -2.313], [-3.777, -0.727, -1.799], [-5.036, 1.454, -1.799], [-1.259, -0.727, -1.799], [-2.518, 1.454, -1.799], [-3.777, 3.634, -1.799], [-7.553, -2.907, -1.799], [-1.259, 3.634, -1.799], [-5.036, -2.907, -1.799], [-6.294, -0.727, -1.799], [-7.553, 1.454, -1.799], [-3.777, -0.727, -0.257], [-5.036, 1.454, -0.257], [-1.259, -0.727, -0.257], [-2.518, 1.454, -0.257], [-3.777, 3.634, -0.257], [-7.553, -2.907, -0.257], [-1.259, 3.634, -0.257], [-5.036, -2.907, -0.257], [-6.294, -0.727, -0.257], [-7.553, 1.454, -0.257], [-2.518, 0.0, 0.257], [-3.777, 2.18, 0.257], [-7.553, -4.361, 0.257], [-1.259, 2.18, 0.257], [-2.518, 4.361, 0.257], [-6.294, -2.18, 0.257], [-7.553, 0.0, 0.257], [-3.777, -2.18, 0.257], [-5.036, 0.0, 0.257], [-6.294, 2.18, 0.257], [-2.518, 0.0, 1.799], [-3.777, 2.18, 1.799], [-7.553, -4.361, 1.799], [-1.259, 2.18, 1.799], [-2.518, 4.361, 1.799], [-6.294, -2.18, 1.799], [-7.553, 0.0, 1.799], [-3.777, -2.18, 1.799], [-5.036, 0.0, 1.799], [-6.294, 2.18, 1.799], [-1.259, 0.727, 2.313], [-2.518, 2.907, 2.313], [-6.294, -3.634, 2.313], [-7.553, -1.454, 2.313], [-1.259, 5.088, 2.313], [-5.036, -1.454, 2.313], [-6.294, 0.727, 2.313], [-2.518, -1.454, 2.313], [-3.777, 0.727, 2.313], [-5.036, 2.907, 2.313], [-1.264, 0.727, 3.849], [-2.52, 2.907, 3.85], [-6.294, -3.628, 3.852], [-7.558, -1.452, 3.849], [-1.261, 5.091, 3.851], [-5.036, -1.452, 3.851], [-6.297, 0.726, 3.852], [-2.523, -1.456, 3.851], [-3.779, 0.725, 3.852], [-5.035, 2.906, 3.851], [-3.778, -0.727, 4.367], [-6.297, -0.73, 4.361], [-2.522, 5.815, 4.358], [-7.554, 1.457, 4.359], [-1.262, 3.636, 4.36], [-3.777, 3.632, 4.364], [-2.52, 1.454, 4.363], [-5.039, 1.452, 4.366], [-7.558, -2.906, 4.358], [-5.033, -2.906, 4.365], [-1.259, -0.726, 5.899], [-6.3, -0.727, 5.902], [-3.779, -0.726, 5.907], [-1.262, 3.632, 5.9], [-3.778, 3.636, 5.904], [-7.558, 1.453, 5.901], [-2.522, 1.453, 5.904], [-5.042, 1.454, 5.91], [-7.557, -2.906, 5.899], [-5.045, -2.911, 5.909], [-3.783, 2.182, 6.414], [-2.516, 4.363, 6.415], [-1.261, 2.179, 6.415], [-2.516, -0.002, 6.416], [-8.813, 2.183, 6.413], [-5.041, 4.359, 6.413], [-6.303, 2.177, 6.424], [-7.555, -0.003, 6.415], [-5.044, -0.003, 6.416], [-6.3, -2.179, 6.422], [-3.787, 2.182, 7.947], [-5.035, 4.364, 7.948], [-8.822, 2.18, 7.953], [-2.522, -0.0, 7.953], [-1.274, 2.174, 7.954], [-2.52, 4.36, 7.955], [-7.549, -0.004, 7.955], [-6.295, 2.182, 7.971], [-5.037, 0.003, 7.958], [-6.3, -2.178, 7.974], [-1.244, 5.088, 8.453], [-2.536, 2.901, 8.459], [-3.78, 0.728, 8.466], [-2.518, -1.452, 8.474], [-1.272, 0.721, 8.482], [-5.026, -1.45, 8.472], [-5.037, 2.923, 8.48], [-7.561, 2.905, 8.474], [-6.29, 0.724, 8.482], [-7.572, -1.461, 8.477], [-2.556, 2.876, 9.85], [-1.191, 5.119, 9.857], [-3.762, 0.742, 9.858], [-5.04, 2.947, 9.87], [-3.75, 5.113, 9.874], [-1.277, 0.714, 9.888], [-6.306, -3.604, 9.884], [-6.269, 0.718, 9.895], [-7.587, -1.456, 9.895], [-5.014, -1.447, 9.897], [-1.474, 3.68, 10.95], [-4.883, 4.348, 11.022], [-4.853, 0.062, 11.054], [-7.693, -3.028, 11.097], [-7.366, 1.574, 11.21], [-2.92, 0.162, 12.718], [-5.558, -2.712, 12.72], [-4.913, 2.004, 12.72], [-1.877, 5.334, 12.762], [-7.466, -0.903, 12.801], [-2.364, 2.797, 14.042], [-4.342, 4.501, 14.066], [-7.134, 1.517, 14.101], [-0.365, 1.102, 14.109], [-5.088, -0.284, 14.119], [-4.697, 2.165, 15.387], [-5.473, -2.642, 15.389], [-1.997, 5.164, 15.413], [-7.495, -0.902, 15.435], [-2.673, 0.44, 15.384], [-7.125, 1.49, 16.727], [-0.317, 1.053, 16.723], [-4.35, 4.544, 16.714], [-2.336, 2.797, 16.698], [-5.107, -0.254, 16.735], [-4.733, 2.136, 18.032], [-5.483, -2.658, 18.028], [-1.946, 5.204, 18.059], [-7.491, -0.905, 18.064], [-2.711, 0.399, 18.046], [-7.114, 1.488, 19.365], [-0.32, 1.052, 19.359], [-4.349, 4.542, 19.39], [-2.336, 2.795, 19.374], [-5.107, -0.255, 19.368], [-4.685, 2.176, 20.677], [-5.479, -2.659, 20.656], [-1.984, 5.175, 20.702], [-7.503, -0.921, 20.701], [-2.75, 0.36, 20.707]]}, "structure_relaxed_in_r2scan": {"lattice_angstrom": [[-1.259, 6.541, 0.0], [-7.553, -4.361, 0.0], [1.013, 1.711, 35.951]], "species": ["V", "V", "V", "V", "V", "Pt", "Pt", "Pt", "Pt", "Pt", "V", "V", "V", "V", "V", "O", "O", "O", "O", "O", "O", "O", "O", "O", "O", "C", "C", "C", "C", "C", "C", "C", "C", "C", "C", "C", "C", "C", "C", "C", "C", "C", "C", "C", "C", "C", "C", "C", "C", "C", "C", "C", "C", "C", "C", "C", "C", "C", "C", "C", "C", "C", "C", "C", "C", "C", "C", "C", "C", "C", "C", "C", "C", "C", "C", "C", "C", "C", "C", "C", "C", "C", "C", "C", "C", "C", "C", "C", "C", "C", "C", "C", "C", "C", "C", "C", "C", "C", "C", "C", "C", "C", "C", "C", "C", "C", "C", "C", "C", "C", "C", "C", "C", "C", "C", "C", "C", "C", "C", "C", "C", "C", "C", "C", "C", "C", "C", "C", "C", "C", "C", "C", "C", "C", "C", "C", "C", "C", "C", "C", "C", "C", "C", "C", "C", "C", "C", "C", "C", "C", "C", "C", "C", "C", "C", "C", "C", "C", "C", "C", "C", "C", "C", "C", "C", "C", "C", "C", "C", "C", "C", "C", "C", "C", "C", "C", "C", "C", "C", "C", "C", "C", "C", "C", "C", "C", "C", "C", "C", "C", "C", "C", "C", "C", "C", "C", "C", "C", "C", "C", "C", "C", "C", "C", "C", "O", "O", "O", "O", "O", "O", "O", "O", "O", "O", "V", "V", "V", "V", "V", "Pt", "Pt", "Pt", "Pt", "Pt", "V", "V", "V", "V", "V", "Pt", "Pt", "Pt", "Pt", "Pt", "V", "V", "V", "V", "V", "Pt", "Pt", "Pt", "Pt", "Pt", "V", "V", "V", "V", "V", "Pt", "Pt", "Pt", "Pt", "Pt"], "cartesian_positions_angstrom": [[-1.242, -0.573, -14.028], [-6.033, -1.937, -14.011], [-8.041, -0.161, -14.005], [-3.308, 1.241, -13.912], [-5.233, 2.915, -13.878], [-7.728, 2.197, -12.75], [-5.718, 0.359, -12.702], [-2.746, 3.654, -12.692], [-0.785, 1.855, -12.681], [-3.446, -1.009, -12.652], [-7.89, -0.21, -11.241], [-6.142, -2.069, -11.115], [-1.402, -0.749, -11.106], [-2.687, 1.463, -11.03], [-6.072, 2.134, -10.962], [-1.282, 0.732, -9.894], [-1.304, 5.096, -9.884], [-7.521, 2.904, -9.894], [-7.54, -1.489, -9.882], [-5.033, -1.442, -9.881], [-3.816, 0.706, -9.869], [-2.533, 2.879, -9.871], [-6.352, 0.697, -9.871], [-2.528, -1.455, -9.879], [-5.003, 2.93, -9.843], [-1.267, 5.086, -8.489], [-2.515, 2.89, -8.496], [-5.031, -1.446, -8.495], [-7.545, -1.453, -8.487], [-6.28, -3.624, -8.49], [-1.266, 0.724, -8.489], [-3.782, 0.727, -8.489], [-3.769, 5.087, -8.502], [-5.026, 2.916, -8.463], [-6.316, 0.73, -8.475], [-7.55, -2.907, -7.982], [-1.257, 3.629, -7.978], [-1.26, -0.728, -7.968], [-5.03, -2.899, -7.959], [-7.56, 1.461, -7.967], [-3.769, 3.634, -7.963], [-6.294, -0.725, -7.967], [-3.775, -0.726, -7.974], [-5.04, 1.453, -7.964], [-2.519, 1.448, -7.956], [-3.774, 3.633, -6.424], [-7.551, -2.908, -6.431], [-5.036, -2.907, -6.422], [-1.256, 3.632, -6.43], [-2.518, 5.814, -6.426], [-6.295, -0.729, -6.425], [-7.558, 1.457, -6.423], [-2.519, 1.45, -6.421], [-3.779, -0.729, -6.428], [-5.039, 1.45, -6.424], [-1.257, 2.178, -5.913], [-7.553, -0.001, -5.911], [-2.52, -0.004, -5.911], [-2.517, 4.359, -5.913], [-0.002, 0.001, -5.91], [-6.294, -2.182, -5.908], [-5.035, 4.36, -5.909], [-6.296, 2.179, -5.907], [-3.779, 2.178, -5.91], [-5.038, -0.003, -5.908], [-1.259, 2.179, -4.368], [-7.555, -0.001, -4.369], [-3.776, -2.182, -4.368], [-2.517, 4.36, -4.372], [-7.556, -4.362, -4.368], [-2.519, -0.004, -4.371], [-6.296, -2.181, -4.368], [-6.295, 2.179, -4.366], [-5.036, -0.004, -4.366], [-3.777, 2.178, -4.369], [-5.035, -1.458, -3.854], [-6.296, 0.724, -3.854], [-2.517, -1.456, -3.854], [-3.776, 0.724, -3.854], [-5.034, 2.905, -3.854], [-1.262, 0.724, -3.854], [-2.519, 2.906, -3.856], [-6.296, -3.636, -3.855], [-7.553, -1.455, -3.854], [-1.26, 5.086, -3.854], [-5.036, -1.454, -2.313], [-6.294, 0.727, -2.313], [-2.518, -1.454, -2.313], [-3.777, 0.727, -2.313], [-5.036, 2.907, -2.313], [-1.259, 0.727, -2.313], [-2.518, 2.907, -2.313], [-6.294, -3.634, -2.313], [-7.553, -1.454, -2.313], [-1.259, 5.088, -2.313], [-3.777, -0.727, -1.799], [-5.036, 1.454, -1.799], [-1.259, -0.727, -1.799], [-2.518, 1.454, -1.799], [-3.777, 3.634, -1.799], [-7.553, -2.907, -1.799], [-1.259, 3.634, -1.799], [-5.036, -2.907, -1.799], [-6.294, -0.727, -1.799], [-7.553, 1.454, -1.799], [-3.777, -0.727, -0.257], [-5.036, 1.454, -0.257], [-1.259, -0.727, -0.257], [-2.518, 1.454, -0.257], [-3.777, 3.634, -0.257], [-7.553, -2.907, -0.257], [-1.259, 3.634, -0.257], [-5.036, -2.907, -0.257], [-6.294, -0.727, -0.257], [-7.553, 1.454, -0.257], [-2.518, 0.0, 0.257], [-3.777, 2.18, 0.257], [-7.553, -4.361, 0.257], [-1.259, 2.18, 0.257], [-2.518, 4.361, 0.257], [-6.294, -2.18, 0.257], [-7.553, 0.0, 0.257], [-3.777, -2.18, 0.257], [-5.036, 0.0, 0.257], [-6.294, 2.18, 0.257], [-2.518, 0.0, 1.799], [-3.777, 2.18, 1.799], [-7.553, -4.361, 1.799], [-1.259, 2.18, 1.799], [-2.518, 4.361, 1.799], [-6.294, -2.18, 1.799], [-7.553, 0.0, 1.799], [-3.777, -2.18, 1.799], [-5.036, 0.0, 1.799], [-6.294, 2.18, 1.799], [-1.259, 0.727, 2.313], [-2.518, 2.907, 2.313], [-6.294, -3.634, 2.313], [-7.553, -1.454, 2.313], [-1.259, 5.088, 2.313], [-5.036, -1.454, 2.313], [-6.294, 0.727, 2.313], [-2.518, -1.454, 2.313], [-3.777, 0.727, 2.313], [-5.036, 2.907, 2.313], [-1.26, 0.727, 3.854], [-2.519, 2.906, 3.854], [-6.296, -3.635, 3.855], [-7.553, -1.454, 3.854], [-1.26, 5.088, 3.854], [-5.036, -1.453, 3.854], [-6.296, 0.726, 3.854], [-2.519, -1.453, 3.854], [-3.779, 0.727, 3.854], [-5.036, 2.907, 3.855], [-3.777, -0.726, 4.369], [-6.294, -0.728, 4.368], [-2.519, 5.814, 4.367], [-7.553, 1.452, 4.369], [-1.259, 3.634, 4.366], [-3.777, 3.634, 4.368], [-2.52, 1.452, 4.368], [-5.039, 1.454, 4.368], [-7.553, -2.908, 4.368], [-5.037, -2.908, 4.369], [-1.259, -0.726, 5.908], [-6.292, -0.728, 5.91], [-3.775, -0.725, 5.91], [-1.258, 3.633, 5.908], [-3.777, 3.634, 5.909], [-7.554, 1.452, 5.912], [-2.52, 1.452, 5.908], [-5.038, 1.455, 5.911], [-7.554, -2.908, 5.909], [-5.038, -2.906, 5.913], [-3.78, 2.179, 6.425], [-2.516, 4.362, 6.424], [-1.26, 2.177, 6.421], [-2.517, 0.001, 6.427], [-8.813, 2.18, 6.423], [-5.035, 4.363, 6.422], [-6.298, 2.181, 6.43], [-7.549, -0.005, 6.424], [-5.035, 0.0, 6.426], [-6.297, -2.18, 6.43], [-3.786, 2.181, 7.964], [-5.034, 4.365, 7.958], [-8.812, 2.178, 7.965], [-2.519, -0.001, 7.973], [-1.263, 2.172, 7.959], [-2.514, 4.36, 7.966], [-7.546, -0.007, 7.968], [-6.297, 2.184, 7.978], [-5.036, 0.002, 7.969], [-6.297, -2.181, 7.982], [-1.238, 5.084, 8.475], [-2.528, 2.897, 8.464], [-3.784, 0.727, 8.5], [-2.513, -1.453, 8.489], [-1.262, 0.718, 8.494], [-5.028, -1.451, 8.488], [-5.04, 2.923, 8.496], [-7.562, 2.906, 8.488], [-6.287, 0.728, 8.49], [-7.568, -1.464, 8.491], [-2.55, 2.884, 9.843], [-1.2, 5.12, 9.872], [-3.767, 0.731, 9.877], [-5.021, 2.937, 9.871], [-3.739, 5.108, 9.87], [-1.263, 0.714, 9.881], [-6.305, -3.597, 9.882], [-6.25, 0.721, 9.885], [-7.586, -1.449, 9.896], [-5.012, -1.458, 9.894], [-1.482, 3.684, 10.96], [-4.87, 4.35, 11.033], [-4.888, 0.024, 11.103], [-7.707, -3.024, 11.114], [-7.236, 1.653, 11.238], [-2.864, 0.263, 12.662], [-5.52, -2.598, 12.684], [-4.824, 2.142, 12.698], [-1.852, 5.439, 12.707], [-7.399, -0.767, 12.759], [-2.338, 2.878, 13.888], [-4.265, 4.555, 13.92], [-7.081, 1.595, 14.007], [-0.279, 1.192, 14.018], [-5.069, -0.172, 14.035], [-4.623, 2.257, 15.348], [-5.396, -2.543, 15.335], [-1.975, 5.201, 15.339], [-7.441, -0.831, 15.379], [-2.567, 0.568, 15.318], [-7.065, 1.576, 16.627], [-0.249, 1.14, 16.65], [-4.303, 4.633, 16.652], [-2.274, 2.88, 16.66], [-5.053, -0.168, 16.653], [-4.694, 2.195, 17.983], [-5.427, -2.579, 17.959], [-1.867, 5.308, 17.973], [-7.429, -0.821, 17.998], [-2.651, 0.481, 17.981], [-7.047, 1.566, 19.33], [-0.247, 1.13, 19.303], [-4.286, 4.624, 19.299], [-2.256, 2.87, 19.306], [-5.051, -0.178, 19.306], [-4.588, 2.3, 20.617], [-5.412, -2.565, 20.578], [-1.938, 5.246, 20.609], [-7.462, -0.858, 20.621], [-2.733, 0.395, 20.644]]}}], "notes_on_the_results": {"notes": ["the search could add or remove atoms at the chemical potentials given, as if from a reservoir, and the interface energy includes what that gained; had the two crystals been their only source, with pure elements left over, the same cells would give −3.57 J/m², or less if those elements reacted in turn"]}, "run_times": ["structure search with the learned potential PET-MAD (255 atoms): 2,482 s on 16 vCPUs (AMD EPYC).", "r²SCAN relaxation in our DFT code (255 atoms): 522 s on 16 vCPUs (AMD EPYC).", "r²SCAN single point in our DFT code (255 atoms): 1,065 s on 16 vCPUs (AMD EPYC)."]}